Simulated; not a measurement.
{"formula": "Ti5MoGa3", "space_group": "P6_3/mcm", "property": "electric field gradients and quadrupole couplings", "method": {"name": "r²SCAN", "program": "dft", "known_error": "In our tests on 74 crystals, none a known magnet or with a U, 83 quadrupole couplings lay typically 10% from the measured ones, but small ones can be far off, and in four salts with nearly degenerate d orbitals Fe's Mössbauer splittings were mostly 1.6 to 3 times too large."}, "notes": ["The gradients are for atoms at rest. Vzz is the tensor's principal value of largest size. A coupling is the size of eQVzz/h, for the isotope's tabulated quadrupole moment Q (Stone, IAEA, INDC(NDS)-0833, 2021). A site's number counts its element's sites in the structure's order.", "The remaining notes are on the crystal's structure and ground state.", "r²SCAN can give a metal moments that are too large, or that the real one lacks, and can choose the wrong order."], "caution": "Some of these results are doubtful; see the notes after them.", "values": {"sites": {"Ti1": {"Vzz_1e21_V_per_m2": 0.23, "asymmetry": 0.0, "isotope": "49Ti", "quadrupole_coupling_size_MHz": 1.37, "highest_NQR_line_MHz": 0.293}, "Ti2": {"Vzz_1e21_V_per_m2": 2.67, "asymmetry": 0.21, "isotope": "49Ti", "quadrupole_coupling_size_MHz": 15.9, "highest_NQR_line_MHz": 3.4}, "Mo": {"Vzz_1e21_V_per_m2": -6.45, "asymmetry": 0.0, "isotope": "95Mo", "quadrupole_coupling_size_MHz": 3.43, "highest_NQR_line_MHz": 1.03}, "Ga": {"Vzz_1e21_V_per_m2": -2.16, "asymmetry": 0.78, "Vzz_axis": "at right angles to c", "isotope": "69Ga", "quadrupole_coupling_size_MHz": 8.93, "highest_NQR_line_MHz": 4.9}}}, "structure": {"cell": {"a": 7.797, "c": 5.385}, "sites": [["Ti", "4d", "1/3", "2/3", 0], ["Ti", "6g", 0.3269, 0, 0.25], ["Mo", "2b", 0, 0, 0], ["Ga", "6g", 0.6632, 0, 0.25]], "relaxed_in": "r²SCAN", "starting_structure": "a calculated one from the Alexandria database"}, "ground_state": {"method": "r²SCAN", "program": "dft", "energy_above_hull_meV_per_atom": 52, "magnetic_order": "ferromagnetic"}, "notes_on_the_results": {"notes": ["By Löwdin's projections, Ga's p orbital along the axis of Vzz holds 0.98 electrons, and the two across it 0.91 each on average. These counts move charge from anions to cations, so they compare only between sites with like neighbours, and to about 0.03 electron. In our tests an imbalance of under 0.2 electron followed the gradient poorly.", "At Ti1, Ti2 and Mo, a coarser mesh of k-points may change the gradient by up to a quarter, or by 0.04 × 10²¹ V/m² where it is small.", "The gradients are those of the magnetic state, whose order, uneven filling of the orbitals or slight distortion can give a site a gradient or an asymmetry that the structure's symmetry forbids. Where it makes a site's atoms differ, the largest is given. Vzz runs from −0.03 to +0.23 at Ti1 and from −6.45 to −5.65 at Mo. An NQR line leaves out the hyperfine field of that order, which would split it.", "The remaining notes are on the crystal's structure and ground state.", "In its magnetic order, a distortion shifts atoms by up to 0.03 Å, which is averaged out in the structure that is given."]}, "run_times": {"this_property": ["r²SCAN single point with electric field gradients, 2 runs (18 atoms, spin-polarised): 64 s (324 k-points) and 2.7 min (768 k-points) on 16 vCPUs (Intel Xeon).", "r²SCAN single point (18 atoms, 432 k-points, spin-polarised): 2.1 min on 16 vCPUs (Intel Xeon).", "Together these used 94 vCPU-minutes."]}}